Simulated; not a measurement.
{"formula": "BaNiF4", "space_group": "Cmc2_1", "property": "band gap", "method": {"name": "HSE06, without phonons or spin–orbit coupling", "program": "dft", "known_error": "In our tests on 44 magnetic insulators of 3d metals, HSE06 missed the measured gap, mostly an edge of absorption, by 0.7 eV on average, and was usually too wide."}, "notes": ["Whether the gap is direct is judged in the zone of the magnetic cell, which is twice as large as the crystal's primitive cell and folds its bands.", "Excitations within a partly filled d shell can absorb light far below this gap.", "The remaining notes are on the crystal's structure and ground state.", "r²SCAN+U can choose the wrong magnetic order, or give one to a crystal that really has none."], "structure": {"cell": {"a": 4.171, "b": 14.468, "c": 5.801}, "sites": [["Ba", "4a", 0, 0.1453, 0], ["Ni", "4a", 0, 0.4117, 0.0376], ["F", "4a", 0, 0.0802, 0.542], ["F", "4a", 0, 0.3014, 0.2374], ["F", "4a", 0, 0.3317, 0.7665], ["F", "4a", 0, 0.4739, 0.3517]], "relaxed_in": "r²SCAN+U (U = 2.4 eV on Ni)", "starting_structure": "a measured one from the Crystallography Open Database"}, "values": {"band_gap_eV": 6.17, "gap_type": "direct", "least_direct_gap_eV": 6.17, "sizes_of_the_largest_moments_within_atomic_spheres_μB": {"Ni": 1.74}}, "measured": ["Measured: ordered moment 1.96 μB (for Ni, 4.2 K, powder neutron diffraction).", "Measured: ordered moment 2 μB (for Ni, approximate; moments along b axis).", "Measured: ordered moment 1.96 μB (orthorhombic, for Ni, 4.2 K)."], "ground_state": {"method": "r²SCAN+U", "program": "dft", "energy_above_hull_meV_per_atom": 2, "band_gap_eV": 5.0, "magnetic_order": "antiferromagnetic"}, "run_times": {"this_property": ["HSE06 single point with band energies (24 atoms, 18 k-points, bands at 3 k-points, spin-polarised): 3.1 min on 16 vCPUs (AMD EPYC)."]}}